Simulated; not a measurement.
{"formula": "Na(CH4ON2)Cl·H2O", "space_group": "C2", "property": "orbital make-up of the electronic states", "method": {"name": "r²SCAN+rVV10, with Löwdin's projections of the states", "program": "our DFT code", "known_error": "In our tests on 61 crystals, our DFT code and VASP agreed within 0.05 eV on a centre and 1 point on a share nine times in ten, but another choice of orbitals often changes a share by 10 to 60% of itself, and typically moves a centre by 0.1 eV, or by 0.3 for an early metal's d and 0.7 for a metal's p."}, "notes": ["Our DFT code projects the states on free atoms' orbitals, made orthogonal by Löwdin's method, and our own script averages over energy, so counts and shares are approximate.", "A shell's centre is the mean energy of the middle 80% of its filled states, over all its element's atoms, and its marks are the means around their 10% and 90% points. Its count includes its share of the bonds, so a formally empty shell has one too.", "What a shell has below the lowest energy that is counted, as in the 2s bands of N, O and F, is left out, so its count can be short.", "Energies are from the valence-band top, and states are counted down to −12 eV. A shell may have gaps between its marks, so its centre is a mean and needn't be a level. Weight in a distant band can pull a mark far out, and the centre too.", "The shares of the highest filled and the lowest empty state are means over any states that are degenerate with them. Those within 0.3 eV can differ, since a flatter band nearby can outweigh that state.", "The remaining notes are on the crystal's structure and ground state.", "The gap in r²SCAN+rVV10 is typically 20 to 30% too narrow, by our tests."], "caution": "Some of these results are doubtful; see the notes after them.", "values": {"filled_shells": {"C 2p": {"electrons_per_atom": 1.6, "centre_eV": -5.69, "lower_mark_eV": -8.1, "upper_mark_eV": -4.5}, "O 2p": {"electrons_per_atom": 4.9, "centre_eV": -2.94, "lower_mark_eV": -6.8, "upper_mark_eV": -0.6}, "N 2p": {"electrons_per_atom": 4.2, "centre_eV": -4.64, "lower_mark_eV": -8.9, "upper_mark_eV": -0.2}, "H 1s": {"electrons_per_atom": 0.4, "centre_eV": -6.84, "lower_mark_eV": -9.2, "upper_mark_eV": -4.3}, "Cl 3p": {"electrons_per_atom": 5.7, "centre_eV": -0.88, "lower_mark_eV": -1.5, "upper_mark_eV": -0.6}}, "shares_within_0.3_eV_of_the_valence_band_top_percent": {"N 2p": 90, "Cl 3p": 6, "O 2p": 3, "the rest": 1}, "shares_within_0.3_eV_of_the_conduction_band_bottom_percent": {"H 1s": 28, "N 2p": 1, "O 2p": 1, "Cl 3p": 1, "C 2p": 1, "the rest": 68}, "shares_of_the_highest_filled_state_percent": {"N 2p": 90, "Cl 3p": 8, "O 2p": 1, "the rest": 1}, "shares_of_the_lowest_empty_state_percent": {"H 1s": 27, "N 2p": 1, "O 2p": 1, "the rest": 71}}, "structure": {"cell": {"a": 18.275, "b": 5.074, "c": 6.353, "beta": 109.27}, "sites": [["Na", "4c", 0, 0, 0.2379], ["C", "4c", 0.1622, 0.7943, 0.1704], ["O", "2a", 0, 0.3517, 0], ["O", "2b", 0, 0.6836, 0.5], ["O", "4c", 0.0895, 0.8001, 0.0839], ["N", "4c", 0.1976, 0.6233, 0.3338], ["N", "4c", 0.2073, 0.963, 0.105], ["H", "4c", 0.0433, 0.4763, 0.0413], ["H", "4c", 0.0441, 0.563, 0.5461], ["H", "4c", 0.165, 0.4971, 0.389], ["H", "4c", 0.1823, 0.0683, 0.9642], ["H", "4c", 0.2559, 0.6006, 0.3861], ["H", "4c", 0.2343, 0.4527, 0.8289], ["Cl", "4c", 0.117, 0.2161, 0.6066]], "relaxed_in": "r²SCAN+rVV10", "starting_structure": "a measured one from the Crystallography Open Database"}, "ground_state": {"method": "r²SCAN+rVV10", "program": "our DFT code", "energy_above_hull_meV_per_atom": 20, "magnetic_order": "none"}, "notes_on_the_results": {"notes": ["The rest of the states lies in shells that aren't named, such as most elements' outer s, or in no orbital, as between the atoms. At the conduction-band bottom it is so large that the named shells are a poor description. Most metals' empty p shells aren't projected on, so their neighbours' counts and shares take in part of that weight.", "The remaining notes are on the crystal's structure and ground state.", "Its volume ends 6% smaller than in the measured structure from which it began. The calculation leaves out thermal and zero-point expansion."]}, "run_times": {"this_property": ["Our DFT code, r²SCAN+rVV10 single point with density of states (26 atoms, 5×5×5 k-mesh, 1,440-point k-mesh for the density of states): 2.5 min on 16 vCPUs (AMD EPYC)."]}}